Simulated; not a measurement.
{"formula": "C18H18CoN4O6", "space_group": "P-1", "property": "dielectric response", "method": {"name": "r²SCAN+rVV10 finite displacements for the vibrations and the Born charges, by forces and Berry phases, and HSE06 perturbation theory for the electronic permittivity, at 0 K, in its magnetic order", "program": "dft", "known_error": "In our tests of this method on magnetic insulators in which HSE06 gave a value, most of them with a U, the electronic permittivity was typically 5% from the measured one (12 crystals, whose mean errors reached 10%), and the static one typically 7% (15, many measured at room temperature, whose mean errors reached 21%), but no tested crystal was molecular or hydrogen-bonded or was made of layers or chains."}, "notes": ["Perturbation theory here doesn't take r²SCAN with spin, so the electronic permittivity is HSE06's, on the same structure.", "Harmonic stretches of bonds to H lie several per cent above the real ones.", "Any group that turns in the real crystal, and would add to the static permittivity, is held here in one orientation.", "The indices and the reflectance, at normal incidence, hold well below the gap and above the vibrations, and the polarisability is by Clausius and Mossotti's relation. A single permittivity is a mean over directions, and the single index and the reflectance follow from the mean electronic permittivity. The principal indices are listed lowest first, and the birefringence is their spread.", "Tensors have x along a and y in the plane of a and b, and a Born tensor is that of the atom at its site's listed position, with a row for each direction of the field. An element's sites are numbered in the structure's order.", "The listed frequencies are harmonic, at Γ and transverse, with each degenerate set given once. Stability away from Γ wasn't calculated.", "The remaining notes are on the crystal's structure and ground state.", "Without a U, the gap in r²SCAN+rVV10 of a compound with moments on an open d shell can be several times too narrow.", "r²SCAN+rVV10 can choose the wrong magnetic order, or give one to a crystal that really has none."], "caution": "Some of these results are doubtful; see the notes after them.", "structure": {"cell": {"a": 6.924, "b": 8.491, "c": 8.762, "alpha": 100.28, "beta": 114.08, "gamma": 102.63}, "sites": [["N", "2i", 0.1316, 0.9855, 0.2565], ["N", "2i", 0.2677, 0.0646, 0.5462], ["H", "2i", 0.073, 0.6468, 0.0837], ["H", "2i", 0.1727, 0.4465, 0.2542], ["H", "2i", 0.1775, 0.2336, 0.3963], ["H", "2i", 0.2839, 0.9818, 0.9103], ["H", "2i", 0.3189, 0.1364, 0.6712], ["H", "2i", 0.3195, 0.8428, 1.0048], ["H", "2i", 0.3297, 0.5375, 0.5772], ["H", "2i", 0.3889, 0.8287, 0.7381], ["H", "2i", 0.405, 0.5452, 0.1263], ["Co", "1a", 0, 0, 0], ["C", "2i", 0.1399, 0.6853, 0.2249], ["C", "2i", 0.1712, 0.8492, 0.3156], ["C", "2i", 0.1908, 0.1096, 0.3979], ["C", "2i", 0.1959, 0.5747, 0.3218], ["C", "2i", 0.2579, 0.8981, 0.4992], ["C", "2i", 0.2842, 0.6261, 0.5049], ["C", "2i", 0.3176, 0.7888, 0.597], ["C", "2i", 0.3515, 0.2809, 1.0027], ["C", "2i", 0.4417, 0.4658, 0.0373], ["O", "2i", 0.2035, 0.8824, 0.9305], ["O", "2i", 0.233, 0.2349, 0.0743], ["O", "2i", 0.3966, 0.1801, 0.9057]], "relaxed_in": "r²SCAN+rVV10", "starting_structure": "a measured one from the Crystallography Open Database"}, "values": {"static_permittivity": 3.68, "electronic_permittivity": 2.8, "ionic_permittivity": 0.88, "refractive_index": 1.67, "principal_refractive_indices": [1.532, 1.688, 1.793], "birefringence": 0.262, "reflectance_below_the_gap": 0.064, "electronic_polarisability_Å3_per_formula_unit": 39.2, "static_permittivity_tensor": [[3.62, -0.06, -0.28], [-0.06, 3.97, -0.09], [-0.28, -0.09, 3.46]], "electronic_permittivity_tensor": [[2.41, -0.1, -0.15], [-0.1, 3.2, -0.04], [-0.15, -0.04, 2.8]], "born_charges_e": [{"site": "N1", "mean": -0.71, "tensor": [[-0.44, 0.11, 0], [0.03, -0.73, 0.11], [0.14, -0.15, -0.96]]}, {"site": "N2", "mean": -0.76, "tensor": [[-0.37, 0.09, 0.22], [0.15, -0.6, -0.18], [0.11, 0.18, -1.31]]}, {"site": "H1", "mean": 0.12, "tensor": [[0.23, -0.01, 0.06], [0.03, 0.14, 0], [0.03, 0.02, -0.02]]}, {"site": "H2", "mean": 0.15, "tensor": [[0.23, 0.01, -0.03], [0.01, 0.09, -0.01], [-0.03, 0, 0.14]]}, {"site": "H3", "mean": 0.17, "tensor": [[0.2, 0.01, 0.01], [0.02, 0.18, -0.03], [0, -0.03, 0.12]]}, {"site": "H4", "mean": 0.66, "tensor": [[0.36, 0.16, -0.03], [0.2, 1.19, -0.13], [-0.05, -0.02, 0.43]]}, {"site": "H5", "mean": 0.61, "tensor": [[0.5, 0.04, -0.32], [-0.03, 0.19, 0.28], [-0.22, 0.14, 1.13]]}, {"site": "H6", "mean": 0.58, "tensor": [[0.79, -0.24, 0.21], [-0.26, 0.47, -0.12], [-0.01, -0.09, 0.47]]}, {"site": "H7", "mean": 0.04, "tensor": [[0.17, 0.06, -0.03], [0.07, -0.1, 0.13], [-0.02, 0.12, 0.05]]}, {"site": "H8", "mean": 0.11, "tensor": [[0.22, 0.02, 0.02], [0, 0.11, -0.03], [0, -0.04, 0.01]]}, {"site": "H9", "mean": 0.12, "tensor": [[0.16, 0.01, 0.01], [-0.02, 0.06, -0.05], [0.03, -0.04, 0.13]]}, {"site": "Co", "mean": 2.07, "tensor": [[2.27, 0.32, 0.06], [0.29, 1.93, -0.48], [-0.15, -0.38, 2.01]]}, {"site": "C1", "mean": -0.05, "tensor": [[-0.25, -0.07, -0.02], [-0.1, 0.06, -0.01], [-0.04, 0.03, 0.03]]}, {"site": "C2", "mean": 0.16, "tensor": [[0.04, -0.14, 0.11], [-0.1, 0.54, -0.3], [0.03, -0.11, -0.11]]}, {"site": "C3", "mean": 0.49, "tensor": [[0.13, 0.11, -0.12], [0.04, 0.02, -0.03], [-0.11, -0.03, 1.32]]}, {"site": "C4", "mean": -0.14, "tensor": [[-0.25, -0.05, -0.02], [-0.02, -0.2, 0.17], [0.01, 0, 0.03]]}, {"site": "C5", "mean": 0.14, "tensor": [[0.13, -0.16, -0.09], [-0.16, 0.47, 0.45], [-0.01, 0.14, -0.19]]}, {"site": "C6", "mean": -0.09, "tensor": [[-0.21, -0.05, -0.02], [-0.06, -0.03, -0.22], [-0.02, -0.09, -0.01]]}, {"site": "C7", "mean": 0.0, "tensor": [[-0.16, -0.03, 0], [-0.05, 0.08, 0], [0.05, -0.06, 0.07]]}, {"site": "C8", "mean": 1.85, "tensor": [[2.02, 0.39, -1.12], [0.18, 2.36, 0.27], [-1.0, 0.27, 1.18]]}, {"site": "C9", "mean": -0.23, "tensor": [[-0.06, -0.19, -0.03], [-0.1, -0.59, 0.03], [-0.09, -0.03, -0.04]]}, {"site": "O1", "mean": -1.17, "tensor": [[-1.26, 0.25, -0.01], [0.06, -1.34, 0.19], [0.21, 0.05, -0.92]]}, {"site": "O2", "mean": -1.46, "tensor": [[-1.7, -0.84, 0.55], [-0.42, -1.63, 0.17], [0.48, 0.32, -1.06]]}, {"site": "O3", "mean": -1.61, "tensor": [[-1.62, 0.36, 0.63], [0.38, -1.72, -0.45], [0.57, -0.41, -1.5]]}], "infrared_active_frequencies_cm-1": [57, 81, 104, 115, 128, 147, 156, 167, 197, 212, 221, 242, 260, 270, 300, 301, 361, 434, 446, 557, 592, 596, 617, 628, 643, 674, 696, 750, 781, 783, 794, 816, 861, 871, 898, 925, 942, 982, 997, 1001, 1031, 1034, 1133, 1162, 1180, 1221, 1232, 1277, 1295, 1334, 1372, 1407, 1445, 1488, 1510, 1531, 1547, 1621, 1641, 1652, 3151, 3163, 3176, 3182, 3221, 3229, 3253, 3332, 3565], "permittivity_that_each_adds": [0.04, 0.05, 0.01, 0.03, 0.03, 0.0, 0.02, 0.02, 0.06, 0.09, 0.04, 0.02, 0.06, 0.01, 0.01, 0.03, 0.01, 0.01, 0.01, 0.0, 0.0, 0.01, 0.01, 0.01, 0.0, 0.04, 0.05, 0.02, 0.01, 0.01, 0.0, 0.01, 0.0, 0.0, 0.0, 0.01, 0.0, 0.0, 0.0, 0.01, 0.0, 0.0, 0.0, 0.0, 0.0, 0.0, 0.0, 0.01, 0.0, 0.0, 0.03, 0.0, 0.01, 0.0, 0.0, 0.0, 0.03, 0.0, 0.0, 0.0, 0.0, 0.0, 0.0, 0.0, 0.0, 0.01, 0.0, 0.01, 0.01], "other_optical_frequencies_cm-1": [53, 75, 98, 107, 112, 124, 147, 154, 172, 191, 206, 216, 242, 300, 312, 356, 432, 443, 490, 556, 586, 592, 625, 642, 661, 676, 747, 762, 780, 783, 798, 856, 866, 898, 920, 932, 946, 981, 996, 1000, 1036, 1130, 1168, 1184, 1222, 1279, 1292, 1299, 1334, 1404, 1412, 1446, 1490, 1511, 1534, 1554, 1621, 1653, 1680, 1689, 3151, 3164, 3170, 3181, 3212, 3221, 3253, 3333, 3557], "highest_polar_longitudinal_frequency_cm-1": 3577}, "ground_state": {"method": "r²SCAN+rVV10", "program": "dft", "energy_above_hull_meV_per_atom": 161, "magnetic_order": "ferromagnetic", "kind_of_order_is_decided_in_this_method": false}, "notes_on_the_results": {"notes": ["Of the 0.88 that the ions add to the mean permittivity, 0.09 comes from the vibration at 212 cm⁻¹ (kinetic energy 67% O, 16% C and 11% Co). The polar vibrations' mean frequency, weighted by what each adds and taken over inverse squares, is 199 cm⁻¹. That leaves out those under 81 cm⁻¹, which together add only 0.04.", "The lowest optical vibration's kinetic energy is 79% C and 10% H, and the highest one's 94% H.", "The lowest vibration at Γ, at 53 cm⁻¹, is too near zero to tell whether the crystal would distort.", "Where the gap without exact exchange is narrow or closed, as it is here, HSE06's electronic permittivity can be far off.", "The structure's symmetry forbids piezoelectricity.", "For comparison, the crystal was relaxed again and calculated wholly in PBEsol, with a U of 3.32 eV on Co, without dispersion forces. Its volume there is 4.8% larger. Its gap on the k-mesh is then 2.07 eV. That gives a mean electronic permittivity of 2.90 and a static one of 3.86, with the lowest vibration at 43 cm⁻¹. That relaxation, and any run in PBEsol with phonons or Berry phases, count in this record's times, but not in its values.", "The remaining notes are on the crystal's structure and ground state.", "The magnetic order is undecided, since the lowest states are too close to rank with confidence."]}, "run_times": {"this_property": ["r²SCAN+rVV10 finite-difference Γ-point phonons with their ground state (47 atoms, 64 k-points, spin-polarised): 71 min on 16 vCPUs (Intel Xeon).", "r²SCAN+rVV10 single point with Berry-phase polarisation, 142 runs (47 atoms, 150 k-points, spin-polarised): 76 s to 5.5 min each on 16 vCPUs, summing to 6.8 h.", "HSE06 single point (47 atoms, 24 k-points, spin-polarised): 4.1 min on 16 vCPUs (Intel Xeon).", "HSE06 DFPT permittivity and Born charges with their ground state (47 atoms, 24 k-points, further k-points of its own for the field's response, spin-polarised): 16 min on 32 vCPUs (Intel Xeon).", "PBEsol+U single point, 2 runs (47 atoms, 24 k-points, spin-polarised): 19 to 26 s each on 16 vCPUs (Intel Xeon).", "PBEsol+U search for the lowest filling of the orbitals (47 atoms, 8 k-points, spin-polarised, light settings): 2.7 min on 4 vCPUs (Intel Xeon).", "PBEsol+U relaxation, 2 runs (47 atoms, spin-polarised): 54 s (24 k-points, 13 steps) and 57 s (96 k-points, 2 steps) on 16 vCPUs (Intel Xeon).", "PBEsol+U single point with band energies, 3 runs (47 atoms, 96 k-points, spin-polarised): from 39 s (bands at 15 k-points) to 70 s (bands at 94 k-points) on 16 vCPUs (Intel Xeon), summing to 2.9 min.", "PBEsol+U DFPT Γ-point phonons, permittivity and Born charges with their ground state (47 atoms, 36 k-points, 4×4×4 k-mesh for the field's response in a reduced basis, spin-polarised): 2.4 h on 16 vCPUs (Intel Xeon).", "Together these used 179 vCPU-hours."]}}